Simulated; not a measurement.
{"formula": "C24H30N2O6", "space_group": "P1", "property": "orbital make-up of the electronic states", "method": {"name": "r²SCAN+rVV10, with Löwdin's projections of the states", "program": "our DFT code", "known_error": "In our tests on 61 crystals, our DFT code and VASP agreed within 0.05 eV on a centre and 1 point on a share nine times in ten, but another choice of orbitals often changes a share by 10 to 60% of itself, and typically moves a centre by 0.1 eV, or by 0.3 for an early metal's d and 0.7 for a metal's p."}, "notes": ["Our DFT code projects the states on free atoms' orbitals, made orthogonal by Löwdin's method, and our own script averages over energy, so counts and shares are approximate.", "A shell's centre is the mean energy of the middle 80% of its filled states, over all its element's atoms, and its marks are the means around their 10% and 90% points. Its count includes its share of the bonds, so a formally empty shell has one too.", "What a shell has below the lowest energy that is counted, as in the 2s bands of N, O and F, is left out, so its count can be short.", "Energies are from the valence-band top, and states are counted down to −12 eV. A shell may have gaps between its marks, so its centre is a mean and needn't be a level. Weight in a distant band can pull a mark far out, and the centre too.", "The shares of the highest filled and the lowest empty state are means over any states that are degenerate with them. Those within 0.3 eV can differ, since a flatter band nearby can outweigh that state.", "The rest of the states lies in shells that aren't named, such as most elements' outer s, or in no orbital, as between the atoms.", "The remaining notes are on the crystal's structure and ground state.", "In a crystal of molecules, the gap in r²SCAN+rVV10 was typically 35 to 45% narrower than by G₀W₀ in our tests."], "caution": "The crystal's structure or ground state is in some doubt; see the notes after the results.", "structure": {"cell": {"a": 5.743, "b": 8.495, "c": 11.726, "alpha": 81.37, "beta": 81.15, "gamma": 76.84}, "sites": [["C", "1a", 0, 0, 0], ["C", "1a", 0.0543, 0.3146, 0.5109], ["C", "1a", -0.0223, 0.0428, 0.3272], ["C", "1a", 0.0801, 0.763, 0.155], ["C", "1a", 0.0732, 0.0929, 0.8992], ["C", "1a", 0.1509, 0.7589, 0.6784], ["C", "1a", 0.1643, 0.8739, 0.0533], ["C", "1a", 0.1885, 0.9059, 0.2874], ["C", "1a", 0.3357, 0.6057, 0.6497], ["C", "1a", 0.3126, 0.0584, 0.8478], ["C", "1a", 0.3456, 0.8596, 0.385], ["C", "1a", 0.4043, 0.845, 0.0043], ["C", "1a", 0.4162, 0.2563, 0.1153], ["C", "1a", 0.4853, 0.5345, 0.7492], ["C", "1a", 0.4798, 0.9352, 0.9017], ["C", "1a", 0.4996, 0.6421, 0.5354], ["C", "1a", 0.5911, 0.0911, 0.6786], ["C", "1a", 0.6667, 0.4847, 0.5032], ["C", "1a", 0.6852, 0.4555, 0.1838], ["C", "1a", 0.7095, 0.4214, 0.0689], ["C", "1a", 0.8112, 0.5634, 0.2107], ["C", "1a", 0.867, 0.4919, -0.0162], ["C", "1a", 0.9618, 0.6397, 0.1261], ["C", "1a", 0.9886, 0.6006, 0.0121], ["H", "1a", 0.0246, 0.7294, 0.7542], ["H", "1a", 0.0484, 0.8132, 0.6061], ["H", "1a", 0.1056, 0.6574, 0.9451], ["H", "1a", 0.1641, 0.3371, 0.4282], ["H", "1a", 0.0497, 0.1521, 0.3249], ["H", "1a", 0.1673, 0.2843, 0.5806], ["H", "1a", 0.2396, 0.5149, 0.6339], ["H", "1a", 0.2389, 0.8505, 0.6995], ["H", "1a", 0.2643, 0.639, 0.4117], ["H", "1a", 0.2972, 0.9593, 0.2128], ["H", "1a", 0.2772, 0.3515, 0.1532], ["H", "1a", 0.3704, 0.5022, 0.8283], ["H", "1a", 0.3343, 0.1877, 0.0671], ["H", "1a", 0.534, 0.7484, 0.0452], ["H", "1a", 0.5056, 0.1752, 0.1846], ["H", "1a", 0.5818, 0.6233, 0.7677], ["H", "1a", 0.6174, 0.424, 0.7303], ["H", "1a", 0.6044, 0.7302, 0.5461], ["H", "1a", 0.5876, 0.1637, 0.5942], ["H", "1a", 0.6125, 0.9629, 0.6675], ["H", "1a", 0.5681, 0.4015, 0.2521], ["H", "1a", 0.667, 0.9079, 0.8648], ["H", "1a", 0.7425, 0.1053, 0.7199], ["H", "1a", 0.7149, 0.978, 0.436], ["H", "1a", 0.7893, 0.5941, 0.2984], ["H", "1a", 0.8118, 0.024, 0.0362], ["H", "1a", 0.8862, 0.4633, 0.8954], ["H", "1a", 0.846, 0.0683, 0.265], ["H", "1a", 0.9587, 0.2187, 0.5084], ["H", "1a", 0.9451, 0.1902, 0.8577], ["O", "1a", 0.3657, 0.148, 0.7453], ["O", "1a", 0.4444, 0.9626, 0.41], ["O", "1a", 0.601, 0.3877, 0.4561], ["O", "1a", 0.5857, 0.3252, 0.032], ["O", "1a", 0.8855, 0.4653, 0.5345], ["O", "1a", 0.8728, 0.0004, 0.4408], ["N", "1a", 0.0986, 0.7717, 0.2614], ["N", "1a", 0.3609, 0.7086, 0.4397]], "relaxed_in": "r²SCAN+rVV10", "starting_structure": "a measured one from the Crystallography Open Database"}, "values": {"filled_shells": {"C 2p": {"electrons_per_atom": 2.7, "centre_eV": -5.08, "lower_mark_eV": -9.1, "upper_mark_eV": -1.6}, "H 1s": {"electrons_per_atom": 0.7, "centre_eV": -5.38, "lower_mark_eV": -9.5, "upper_mark_eV": -2.7}, "O 2p": {"electrons_per_atom": 4.4, "centre_eV": -4.02, "lower_mark_eV": -7.9, "upper_mark_eV": -0.9}, "N 2p": {"electrons_per_atom": 3.6, "centre_eV": -4.38, "lower_mark_eV": -9.6, "upper_mark_eV": -0.8}}, "shares_within_0.3_eV_of_the_valence_band_top_percent": {"C 2p": 59, "O 2p": 26, "N 2p": 10, "H 1s": 3, "the rest": 2}, "shares_within_0.3_eV_of_the_conduction_band_bottom_percent": {"C 2p": 67, "N 2p": 22, "O 2p": 4, "H 1s": 2, "the rest": 6}, "shares_of_the_highest_filled_state_percent": {"C 2p": 58, "O 2p": 27, "N 2p": 11, "H 1s": 3, "the rest": 2}, "shares_of_the_lowest_empty_state_percent": {"C 2p": 68, "N 2p": 20, "O 2p": 4, "H 1s": 2, "the rest": 6}}, "ground_state": {"method": "r²SCAN+rVV10", "program": "our DFT code", "energy_above_hull_meV_per_atom": 188, "magnetic_order": "none"}, "notes_on_the_results": {"notes": ["The remaining notes are on the crystal's structure and ground state.", "The crystal's relaxation moved far from the starting structure.", "Its volume ends 7% smaller than in the measured structure from which it began. The calculation leaves out thermal and zero-point expansion."]}, "run_times": {"this_property": ["Our DFT code, r²SCAN+rVV10 single point with density of states (62 atoms, 45 k-points, 350-point k-mesh for the density of states): 3.5 min on 16 vCPUs (AMD EPYC)."]}}